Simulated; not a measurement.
{"formula": "Mg2GeS4", "space_group": "Pnma", "property": "point defect", "of": {"defect": "Sb on Ge's site"}, "method": {"name": "r²SCAN supercell at one k-point, searched from several starting structures in PBEsol, corrected for its size, and set against HSE06's band edges", "program": "VASP 6.6.1, with our DFT code for the band edges and the permittivity, and pydefect 0.10.1 for the correction", "known_error": "Twenty donors' levels were 0.15 eV from measured ones on average, but the seven deeper than 0.1 eV were 0.4 off and the worst 1.4; formation energies were 0.5 eV off for Schottky and Frenkel pairs, nearly all in halides, and a like calculation of neutral oxygen vacancies was 0.8 eV off."}, "notes": ["Charges from +1 to −1 were calculated, in a supercell of 56 atoms whose images lie 9.6 Å apart. There, at one mean-value k-point, away from Γ, VASP relaxed eleven defect structures with PBEsol, and then, with r²SCAN, the best at each charge that the defect held. A relaxation stops, often at its first step in the second functional, once it is predicted to gain under 4 meV more in the first or 8 meV in the second, and that gain is counted. One that runs out of steps may have up to 50 meV left. The size correction (after Kumagai and Oba) uses a static permittivity of 8.8 to 10.0 by axis.", "The remaining notes are on the crystal's structure and ground state.", "The gap in r²SCAN is typically 20 to 30% too narrow, by our tests."], "caution": "Some of these results are doubtful; see the notes after them.", "structure": {"cell": {"a": 12.83, "b": 7.463, "c": 6.024}, "sites": [["Mg", "4a", 0, 0, 0], ["Mg", "4c", 0.2307, 0.25, 0.4957], ["Ge", "4c", 0.4107, 0.25, 0.913], ["S", "4c", 0.0685, 0.25, 0.744], ["S", "4c", 0.4075, 0.25, 0.2763], ["S", "8d", 0.167, 0.5179, 0.2492]], "relaxed_in": "r²SCAN", "starting_structure": "a calculated one from the Materials Project"}, "values": {"host_band_gap_eV": 3.5, "stable_charges": [1, 0, -1], "transition_levels": [{"charges": "+1/0", "above_valence_band_eV": 2.05, "below_conduction_band_eV": 1.45}, {"charges": "0/-1", "above_valence_band_eV": 2.37, "below_conduction_band_eV": 1.13}], "formation_energy_with_fermi_level_at_valence_band_top_eV": {"+1": -0.83, "0": 1.22, "-1": 3.58}, "formation_energy_with_fermi_level_in_mid_gap_eV": 0.92, "growth_for_these_energies": {"favours_the_defect": "most", "chemical_potentials_from_elements_at_0_K_eV": {"Sb": -0.8, "Ge": -1.47}, "in_equilibrium_with": ["elemental S", "solid MgS from the Materials Project", "solid MgSb₂S₄ (structure by analogy)"]}, "unpaired_electrons": {"+1": 0, "0": 1, "-1": 0}, "capture_of_a_carrier": {"charge_before": 0, "captures": "hole", "zero_phonon_line_eV": 2.05, "relaxation_energy_eV": 0.7, "mean_phonon_energy_meV": 32, "huang_rhys_factor": 21.8, "classical_barrier_to_nonradiative_capture_eV": 0.65, "emission_peak_if_radiative_eV": 1.35, "emission_width_at_300_K_eV": 0.47}}, "ground_state": {"method": "r²SCAN", "program": "our DFT code", "energy_above_hull_meV_per_atom": 0, "magnetic_order": "none"}, "notes_on_the_results": {"notes": ["Aligned by the mean electrostatic potential, HSE06's valence-band top lies 0.46 eV below r²SCAN's, and its conduction-band bottom 0.24 eV above r²SCAN's, whose gap is 2.80 eV with the supercell's settings. Unless it is said below, a deep level stays put while those edges move, so its depth changes by that edge's shift.", "At a charge of +1, it has 4 S at 2.32 to 2.36 Å, where Ge had 4 S at 2.19 to 2.23 Å. At a charge of 0, with one unpaired electron and 72% of the atoms' spin on two S and one Sb, it has 4 S at 2.44 to 2.50 Å, where Ge had 4 S at 2.19 to 2.23 Å. At a charge of −1, it has 4 S at 2.51 to 2.72 Å, where Ge had 4 S at 2.19 to 2.23 Å, and lies 0.5 Å off the site, and one S atom has moved 0.8 Å away from the defect's site.", "At a charge of 0 the defect can capture a hole from the valence-band top, which frees 2.05 eV. The atoms then move, by 3.2 amu^½ Å in mass-weighted distance, and give 0.70 eV to phonons, so the emission peaks at 1.35 eV. Of that relaxation, 0.15 eV is the correction for the cell's size, mostly for the ions' polarisation beyond it. The motion and its forces are only those within the cell. By the forces that set off that motion, the phonons' mean energy is 32 meV, and so the Huang–Rhys factor is 22. That makes the band 0.35 eV wide at half its height in the cold, and 0.47 eV at 300 K. The two states' parabolas cross 0.65 eV up, which is the classical barrier to capture without light. Any error in HSE06's gap passes into these energies. Stiff modes rule the phonons' mean energy, so the Huang–Rhys factor is a lower bound. In our tests in GaN, this method's emission peaks were 0.15 to 0.9 eV too low.", "With the Fermi level less than 0.83 eV above the valence-band top its energy is below zero, so it would form until it had pushed the Fermi level back.", "Only the nearest neighbours are listed, so longer bonds may be left out. HSE06 often makes so wide a gap too narrow, by a few tenths of an eV or, in the widest, by over 2 eV, so levels may lie further from one edge or both than is given, and one just inside the true gap may be missed. The edges' error also passes into the formation energies of charged states, and of those with a shallow or localised carrier."]}, "run_times": {"this_property": ["Our DFT code, r²SCAN single point (28 atoms, 18 k-points): 12 s on 4 vCPUs (AMD EPYC).", "Our DFT code, HSE06 single point with band energies (28 atoms, 18 k-points, bands at 1 k-point): 98 s on 32 vCPUs (AMD EPYC).", "Our DFT code, r²SCAN single point with band energies (28 atoms, 32 k-points, bands at 4 k-points): 22 s on 4 vCPUs (AMD EPYC).", "Our DFT code, r²SCAN DFPT Γ-point phonons, permittivity and Born charges with their ground state (28 atoms, 36 k-points, further k-points of its own for the field's response): 2.9 min on 16 vCPUs (AMD EPYC).", "pydefect, finite-size charge corrections, 12 runs: 2 to 3 s each on 4 vCPUs (AMD EPYC), summing to 26 s.", "Its runs, timed or not, include those on the perfect crystal, and any on an element, but not those behind its hull of competing phases."]}}